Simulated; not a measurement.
{"formula": "NdS", "space_group": "Fm-3m", "property": "Bader charges", "method": {"name": "r²SCAN, with Bader's analysis of the density", "program": "our DFT code", "known_error": "In our tests on ten compounds of lanthanides with 4f in the core, our DFT code's charge on the lanthanide was 0.03 to 0.08 e higher than VASP's, and no other element's differed by more."}, "notes": ["A Bader charge is not an oxidation state: in a salt it's usually smaller, and in an alloy it also counts how the atoms share the space.", "Our own script averages the atoms' charges, and gives any maximum of the density on a bond between two like atoms of a non-metal or metalloid to those atoms.", "Electrons between the atoms, as in an electride, count as an atom's unless the density has a maximum there.", "The remaining notes are on the crystal's structure and ground state.", "Nd is calculated as trivalent, with its 4f electrons held in the core, so their moment and levels are left out. Its PAW file is pslibrary's, regenerated with an added f projector that was set by agreement with VASP."], "structure": {"cell": {"a": 5.754}, "sites": [["Nd", "4a", 0, 0, 0], ["S", "4b", 0.5, 0.5, 0.5]], "relaxed_in": "r²SCAN", "starting_structure": "a measured one from the Crystallography Open Database"}, "values": {"mean_charges_e": {"Nd": 1.61, "S": -1.61}, "mean_basin_volumes_Å3": {"Nd": 20.3, "S": 27.4}}, "ground_state": {"method": "r²SCAN", "program": "our DFT code", "energy_above_hull_meV_per_atom": 0, "magnetic_order_without_4f_moments": "none"}, "run_times": {"this_property": ["Our DFT code, r²SCAN single point with Bader charges (2 atoms, 16×16×16 k-mesh): 3 s on 4 vCPUs (AMD EPYC)."]}}